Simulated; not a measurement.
{"formula": "Re4Si7", "space_group": "Cm", "property": "relaxed structure and ground state", "method": {"name": "optB86b-vdW", "program": "VASP 6.6.1", "in_general": "The crystal is relaxed with density functional theory in VASP, a plane-wave PAW code, using optB86b-vdW, a nonlocal van der Waals functional, with spin. DFT starts from a learned potential's guess (PET-MAD or PET-OMat) where that lies near the starting structure, and from the starting structure too where the guess goes far. A few collinear magnetic orders are tried wherever a moment survives, and the relaxation keeps the starting symmetry unless such an order lowers it. All this is at 0 K, for perfectly ordered crystals, without zero-point energy, spin–orbit coupling or a Hubbard U. VASP gives the energies, forces and stresses, and our own optimiser moves the atoms and the cell, with the stress corrected for the finite cutoff.", "caveats": ["The semiconductor called ReSi₂ lacks an eighth of that Si. This is Re₄Si₇, with those vacancies ordered."]}, "structure": {"cell": {"a": 23.228, "b": 3.153, "c": 8.323, "beta": 92.83}, "sites": [["Re", "2a", 0, 0, 0], ["Re", "2a", 0.116, 0, 0.86], ["Re", "2a", 0.2455, 0, 0.7412], ["Re", "2a", 0.3711, 0, 0.6075], ["Re", "2a", 0.4968, 0, 0.4786], ["Re", "2a", 0.6219, 0, 0.3701], ["Re", "2a", 0.7458, 0, 0.2574], ["Re", "2a", 0.8703, 0, 0.1145], ["Si", "2a", 0.038, 0, 0.2844], ["Si", "2a", 0.0776, 0, 0.5748], ["Si", "2a", 0.1744, 0, 0.1239], ["Si", "2a", 0.2029, 0, 0.4507], ["Si", "2a", 0.3283, 0, 0.3125], ["Si", "2a", 0.3424, 0, 0.8922], ["Si", "2a", 0.4524, 0, 0.1842], ["Si", "2a", 0.5297, 0, 0.7792], ["Si", "2a", 0.5826, 0, 0.0741], ["Si", "2a", 0.6635, 0, 0.6781], ["Si", "2a", 0.7607, 0, 0.9715], ["Si", "2a", 0.7895, 0, 0.5472], ["Si", "2a", 0.9155, 0, 0.4156], ["Si", "2a", 0.9245, 0, 0.7917]], "relaxed_in": "optB86b-vdW", "starting_structure": "a calculated one from the Materials Project", "before_relaxation": {"space_group": "Cm", "cell": {"a": 23.299, "b": 3.159, "c": 8.344, "beta": 92.85}, "sites": [["Re", "2a", 0, 0, 0], ["Re", "2a", 0.1162, 0, 0.8603], ["Re", "2a", 0.2461, 0, 0.7404], ["Re", "2a", 0.3714, 0, 0.6063], ["Re", "2a", 0.4967, 0, 0.479], ["Re", "2a", 0.6219, 0, 0.3702], ["Re", "2a", 0.746, 0, 0.2569], ["Re", "2a", 0.8705, 0, 0.114], ["Si", "2a", 0.0378, 0, 0.2848], ["Si", "2a", 0.0777, 0, 0.5751], ["Si", "2a", 0.1742, 0, 0.1253], ["Si", "2a", 0.2032, 0, 0.4507], ["Si", "2a", 0.3285, 0, 0.3119], ["Si", "2a", 0.3433, 0, 0.8905], ["Si", "2a", 0.4525, 0, 0.1844], ["Si", "2a", 0.5306, 0, 0.7798], ["Si", "2a", 0.5824, 0, 0.0745], ["Si", "2a", 0.6639, 0, 0.6784], ["Si", "2a", 0.7619, 0, 0.9712], ["Si", "2a", 0.7896, 0, 0.5455], ["Si", "2a", 0.9153, 0, 0.4139], ["Si", "2a", 0.9261, 0, 0.7871]]}}, "values": {"volume_Å3_per_atom": 13.84, "density_g_per_cm3": 10.27, "formation_energy_eV_per_atom": -0.384, "band_gap_eV": 0.0, "magnetic_order": "none"}, "notes_on_the_results": {"notes": ["Relaxed Re₄Si₇: space group Cm, 22 atoms in the primitive cell, 13.84 Å³ per atom, 10.27 g/cm³", "Neighbours: Re1, Re3, Re4 and Re7 have 8 Si at 2.40 to 2.60 Å and 4 Re at 2.99 to 3.21 Å. Re2 and Re5 have 8 Si at 2.48 to 2.61 Å and 4 Re at 2.99 to 3.21 Å. Re6 has 10 Si at 2.52 to 2.90 Å and 4 Re (1 at 3.07, 1 at 3.09 and 2 at 3.15 Å). Re8 has 9 Si at 2.49 to 3.02 Å and 4 Re (2 at 3.15, 1 at 3.18 and 1 at 3.20 Å). Si1, Si4 and Si9 have 5 Re at 2.48 to 2.59 Å and 5 Si at 2.54 to 2.77 Å. Si2 has 5 Re (1 at 2.49, 2 at 2.55 and 2 at 2.57 Å) and 5 Si (1 at 2.54, 2 at 2.61 and 2 at 2.65 Å). Si3 has 5 Re (2 at 2.51, 1 at 2.52 and 2 at 2.90 Å) and 5 Si (2 at 2.67, 1 at 2.77 and 2 at 2.89 Å). Si5, Si7, Si10, Si12 and Si13 have 5 Re at 2.48 to 2.69 Å and 4 Si at 2.64 to 2.70 Å. Si6 has 4 Re (3 at 2.49 and 1 at 2.52 Å) and 4 Si (2 at 2.58 and 2 at 2.64 Å). Si8 has 5 Re (2 at 2.54, 1 at 2.58 and 2 at 2.61 Å) and 5 Si (2 at 2.61, 1 at 2.69 and 2 at 2.91 Å). Si11 has 4 Re (1 at 2.42, 2 at 2.49 and 1 at 2.76 Å) and 4 Si (2 at 2.58 and 2 at 2.89 Å). Si14 has 4 Re (1 at 2.40, 2 at 2.49 and 1 at 3.02 Å) and 4 Si (2 at 2.64 and 2 at 2.91 Å).", "Formation energy: −0.384 eV per atom, from hcp Re (space group P6_3/mmc) and Si (space group Fd-3m).", "Magnetism: no moments. No lower state came from starting with parallel spins.", "Band gap (optB86b-vdW): none, as the valence and conduction bands overlap, by at least 0.14 eV. The density of states at the Fermi level, averaged over about 0.1 eV, is 0.05 per eV per atom."]}, "run_times": {"this_calculation": ["The learned potential PET-MAD, first guess at the structure, which DFT may not use (22 atoms): 14 s on 4 vCPUs (AMD EPYC).", "VASP, optB86b-vdW single point, 4 runs (22 atoms): from 78 s (80 k-points, light settings) to 3.5 min (225 k-points) on 32 vCPUs, summing to 8.4 min.", "The learned potential PET-OMat, finite-difference Hessian to precondition DFT's relaxation (22 atoms): 13 s on 4 vCPUs (AMD EPYC).", "VASP, optB86b-vdW relaxation (22 atoms, 60 k-points, 4 steps): 6.7 min on 32 vCPUs (AMD EPYC).", "VASP, optB86b-vdW single point with band energies (22 atoms, 225 k-points, bands at 597 k-points): 15 min on 32 vCPUs (AMD EPYC).", "Together these used 16 vCPU-hours."]}}